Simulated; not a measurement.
{"formula": "Ti2NbAu", "space_group": "P4/mmm", "property": "Mössbauer parameters", "of": {"nucleus": "197Au"}, "method": {"name": "r²SCAN", "program": "dft", "known_error": "Those of linear gold(I) were 11 to 38% too small, and those of square-planar gold(III) up to 1.9 mm/s off, most of all where the measured one is near zero."}, "notes": ["Spin–orbit coupling is left out, which can move the gradients at and beside Au. In our tests it moved some heavy elements' by next to nothing, and Bi's in Bi₂Se₃ by over half.", "The line was fitted to shifts from −1.47 to +2.45 mm/s, so one outside that range may be further off."], "caution": "The crystal's structure or ground state is in some doubt; see the notes after the results.", "values": {"sites": {"Au": {"isomer_shift_mm_per_s": null, "quadrupole_splitting_mm_per_s": -3.13, "Vzz_1e21_V_per_m2": -29.5, "asymmetry": 0, "Vzz_axis": "along c"}}}, "structure": {"cell": {"a": 3.271, "c": 6.352}, "sites": [["Ti", "2g", 0, 0, 0.2419], ["Nb", "1c", 0.5, 0.5, 0], ["Au", "1d", 0.5, 0.5, 0.5]], "relaxed_in": "r²SCAN", "starting_structure": "a calculated one from the Alexandria database"}, "ground_state": {"method": "r²SCAN", "program": "dft", "energy_above_hull_meV_per_atom": 54, "magnetic_order": "none"}, "notes_on_the_results": {"notes": ["The parameters are for atoms at rest. Velocities are for the γ ray of 77.3 keV. The splitting has the sign of eQVzz, for the ground level's tabulated quadrupole moment Q of +547 mb (Stone, IAEA, INDC(NDS)-0833, 2021).", "At Au the isomer shift comes out as +5.62 mm/s.", "By Löwdin's projections in the DFT code, Au's d orbitals hold 9.55 electrons, and dxy + dx²−y² − (dxz + dyz)/2 − dz² is +0.05, with z along the axis of Vzz. These counts move charge from anions to cations, so they compare only between sites with like neighbours, and to about 0.03 electron. A positive imbalance makes Vzz more positive, but uneven p orbitals, which aren't counted, often outweigh it.", "The isomer shift is against a source in Pt, from the density at the nucleus by a straight line that is fitted to the measured shifts of 12 sites. It misses those by nearly a fifth of their range, so the shift isn't given as a value.", "The remaining notes are on the crystal's structure and ground state.", "The crystal lies 54 meV per atom above another structure of this formula, one from our own calculations in space group Ama2."]}, "run_times": {"this_property": ["r²SCAN single point with electric field gradients (4 atoms, 14,872 k-points): 2.2 min on 4 vCPUs (Intel Xeon).", "r²SCAN single point with electric field gradients on a coarser k-mesh as a check (4 atoms, 5,776 k-points): 46 s on 4 vCPUs (Intel Xeon).", "r²SCAN single point (4 atoms, 3,150 k-points): 15 s on 4 vCPUs (AMD EPYC).", "Together these used 13 vCPU-minutes."]}}